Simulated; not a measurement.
{"formula": "Bi3OsO7", "space_group": "P2_1", "property": "band gap", "method": {"name": "HSE06, without phonons or spin–orbit coupling", "program": "dft", "known_error": "In our one test on a magnet of a 4d or 5d metal HSE06's gap was about 2 eV wider than the measured one, and in 44 magnetic insulators of 3d metals it missed by 0.7 eV on average."}, "notes": ["Whether the gap is direct is judged in the zone of the magnetic cell, which is twice as large as the crystal's primitive cell and folds its bands.", "Spin–orbit coupling, which is left out, may change this gap.", "The remaining notes are on the crystal's structure and ground state.", "The magnetic orders were compared without spin–orbit coupling, which is strong on Os, and can change which is lowest.", "r²SCAN can choose the wrong magnetic order, or give one to a crystal that really has none."], "caution": "Some of these results are doubtful; see the notes after them.", "values": {"band_gap_eV": 1.57, "gap_type": "indirect", "least_direct_gap_eV": 1.87, "band_gap_with_spin_orbit_eV": null}, "structure": {"cell": {"a": 6.648, "b": 7.535, "c": 6.67, "beta": 107.87}, "sites": [["Bi", "2a", 0.0006, 0, 0.0201], ["Bi", "2a", 0.4644, 0.2436, 0.9533], ["Bi", "2a", 0.4797, 0.9945, 0.4927], ["Os", "2a", 0.0014, 0.7418, 0.5011], ["O", "2a", 0.0208, 0.7795, 0.7937], ["O", "2a", 0.0469, 0.9918, 0.4538], ["O", "2a", 0.0673, 0.2064, 0.8087], ["O", "2a", 0.3049, 0.7077, 0.5677], ["O", "2a", 0.315, 0.2759, 0.5841], ["O", "2a", 0.3599, 0.9789, 0.1298], ["O", "2a", 0.3628, 0.5359, 0.1473]], "relaxed_in": "r²SCAN", "starting_structure": "a calculated one from the Alexandria database"}, "ground_state": {"method": "r²SCAN", "program": "dft", "energy_above_hull_meV_per_atom": 16, "band_gap_eV": 0.59, "band_gap_with_spin_orbit_eV": 0.42, "magnetic_order": "antiferromagnetic"}, "notes_on_the_results": {"notes": ["HSE06 can hold up moments and open a false gap in a compound of a 4d or 5d metal that is really a metal, as many ruthenates and molybdates are.", "HSE06 with spin–orbit coupling isn't set up here for magnets. The change that the coupling makes in r²SCAN would leave a gap of 1.40 eV, but what it does to this partly filled shell there needn't hold in HSE06.", "The remaining notes are on the crystal's structure and ground state.", "The crystal's relaxation began in space group C222_1 with 22 atoms in the primitive cell, and didn't keep that symmetry.", "The ground state's band edges weren't searched for again with spin–orbit coupling, so its gap with that may be too wide."]}, "run_times": {"this_property": ["HSE06 single point with band energies (44 atoms, 18 k-points, bands at 6 k-points, spin-polarised): 1.8 min on 32 vCPUs (AMD EPYC)."]}}